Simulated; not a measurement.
{"formula": "Al4TiO8", "space_group": "C2/m", "property": "point defect", "of": {"defect": "N on O's site", "site": ["O", "4i", 0.439, 0, 0.0834]}, "method": {"name": "r²SCAN supercell at one k-point, searched from several starting structures in PBEsol, relaxed in VASP, given its energies by single points in our DFT code, corrected for its size, and set against HSE06's band edges", "program": "VASP 6.6.1 for the supercells' structures, with our DFT code for their energies, our DFT code for the band edges and the permittivity, and pydefect 0.10.1 for the correction", "known_error": "Twenty-four acceptors' levels were 0.26 eV from measured ones on average, and mostly too deep; formation energies were 0.5 eV off for Schottky and Frenkel pairs, nearly all in halides, and a like calculation of neutral oxygen vacancies was 0.8 eV off. All those tests but the oxygen vacancies' had VASP's energies for the supercells, and not our DFT code's. The cells weren't relaxed again in our DFT code, which would usually change the energies only slightly. A capture's relaxation and emission peak are more sensitive to that."}, "notes": ["N₂ and O₂ are taken as no richer than at 1000 K and 1 bar, and all else is at 0 K.", "Only the nearest neighbours are listed, so longer bonds may be left out. In such a compound of Ti, HSE06's gap may be too wide as well as too narrow, and the levels' depths err with it. The edges' error also passes into the formation energies of charged states, and of those with a shallow or localised carrier.", "The remaining notes are on the crystal's structure and ground state.", "The gap in r²SCAN is typically 20 to 30% too narrow, by our tests."], "caution": "Some of these results are doubtful; see the notes after them.", "structure": {"cell": {"a": 11.724, "b": 2.935, "c": 9.248, "beta": 123.82}, "sites": [["Al", "4i", 0.238, 0, 0.6323], ["Al", "4i", 0.4631, 0, 0.2892], ["Ti", "2a", 0, 0, 0], ["O", "4i", 0.1047, 0, 0.6846], ["O", "4i", 0.1702, 0, 0.2259], ["O", "4i", 0.3564, 0, 0.5435], ["O", "4i", 0.439, 0, 0.0834]], "relaxed_in": "r²SCAN", "starting_structure": "a calculated one, made by putting other elements into a structure from the Materials Project or the Crystallography Open Database and relaxing it with the learned potential PET-OMat"}, "values": {"host_band_gap_eV": 4.17, "stable_charges": [0, -1], "further_charges_may_be_stable": true, "transition_levels": [{"charges": "0/-1", "above_valence_band_eV": 2.03, "below_conduction_band_eV": 2.14}], "formation_energy_with_fermi_level_at_valence_band_top_eV": {"0": 2.6, "-1": 4.63}, "formation_energy_with_fermi_level_in_mid_gap_eV": 2.55, "growth_for_these_energies": {"favours_the_defect": "most", "chemical_potentials_from_elements_at_0_K_eV": {"N": -1.03, "O": -3.56}, "in_equilibrium_with": ["the phases into which the crystal would decompose, in its place", "N₂ gas at 1000 K and 1 bar", "solid TiO₂ from the Materials Project", "solid TiN from the Materials Project"]}, "unpaired_electrons": {"0": 1, "-1": 0}, "capture_of_a_carrier": {"charge_before": 0, "captures": "electron", "zero_phonon_line_eV": 2.14, "relaxation_energy_eV": 1.43, "mean_phonon_energy_meV": 73, "huang_rhys_factor": 19.5, "classical_barrier_to_nonradiative_capture_eV": 0.09, "emission_peak_if_radiative_eV": null, "emission_width_at_300_K_eV": null}}, "ground_state": {"method": "r²SCAN", "program": "our DFT code", "energy_above_hull_meV_per_atom": 21, "magnetic_order": "none"}, "notes_on_the_results": {"notes": ["Charges from +1 to −1 were calculated, in a supercell of 104 atoms whose images lie 11.0 Å apart. There, at one mean-value k-point, away from Γ, VASP relaxed eleven defect structures with PBEsol, and then, with r²SCAN, the best at each charge that the defect held. A relaxation stops, often at its first step in the second functional, once it is predicted to gain under 4 meV more in the first or 8 meV in the second, and that gain is counted. One that runs out of steps may have up to 50 meV left. The size correction (after Kumagai and Oba) uses a static permittivity of 8 to 43 by axis. Of three sites it is on the one that is lowest at a charge of −1, by 0.50 and 0.75 eV in PBEsol. Its other charges were started only there, and on another site its levels may differ. Of the four sites that O has, only three were calculated.", "Aligned by the mean electrostatic potential, HSE06's valence-band top lies 0.84 eV below r²SCAN's, and its conduction-band bottom 0.45 eV above r²SCAN's, whose gap is 2.88 eV with the supercell's settings. Unless it is said below, a deep level stays put while those edges move, so its depth changes by that edge's shift.", "The formation energies and levels are from single points in our DFT code with r²SCAN, at the same k-point, on the structures that VASP relaxed: the perfect cell's and the defect's at charges of +1, 0 and −1. The elements' energies are our DFT code's too, as the chemical potentials are. The structures, the spins, the orbitals that decide which states count and the relaxation that follows a capture are VASP's. So are r²SCAN's own gap and band edges above, and the energy by which the perfect crystal traps a carrier, which therefore compares only roughly with the energies here.", "At a charge of −1, it has 1 Al at 1.81 Å and 2 Ti at 1.87 Å, where O had 1 Al at 1.76 Å and 2 Ti at 1.97 Å. At a charge of 0, with one unpaired electron and 69% of the atoms' spin on one N, it has 1 Al at 1.84 Å and 2 Ti at 2.01 Å, where O had 1 Al at 1.76 Å and 2 Ti at 1.97 Å. At a charge of +1, it has 1 Al at 1.86 Å and 2 Ti at 2.03 Å, where O had 1 Al at 1.76 Å and 2 Ti at 1.97 Å.", "These energies put the crystal 21 meV per atom above its competing phases of other formulas, which is within the functional's error, so it is taken as level with them, which narrows the chemical potentials' range or fixes them.", "At a charge of 0 the defect can capture an electron from the conduction-band bottom, which frees 2.14 eV. The atoms then move, by 1.8 amu^½ Å in mass-weighted distance, and give 1.43 eV to phonons, so the emission peaks at 0.71 eV. Of that relaxation, 0.45 eV is the correction for the cell's size, mostly for the ions' polarisation beyond it. The motion and its forces are only those within the cell. By the forces that set off that motion, the phonons' mean energy is 73 meV, and so the Huang–Rhys factor is 20. That makes the band 0.76 eV wide at half its height in the cold, and 0.81 eV at 300 K. The two states' parabolas cross 0.09 eV up, which is the classical barrier to capture without light. Any error in HSE06's gap passes into these energies. Stiff modes rule the phonons' mean energy, so the Huang–Rhys factor is a lower bound. By these energies so much of what the capture frees goes to phonons that it would hardly give light, so its peak and width are only for information. The electron is taken from its band's edge, though by this method it first traps itself in this crystal, by 0.65 eV, which would lower the zero-phonon line by as much. In our tests in GaN, this method's emission peaks were 0.15 to 0.9 eV too low.", "At a charge of +1, but for the move of the valence-band top to HSE06's, holes are bound hardly more deeply than in the perfect crystal, if at all, and may lie on the host. So that charge isn't counted. Whether a charge more positive than 0 is stable isn't known, since that turns on an energy that this method can't give.", "These numbers aren't settled, and are only for information. With the Fermi level at the valence-band top, the formation energy came out at 2.07 eV at a charge of +1. Counted from the valence-band top, the runs put the level (+1/0) at 0.53 eV."]}, "run_times": {"this_property": ["Our DFT code, r²SCAN single point, 5 runs: from 6 s (13 atoms, 80 k-points) to 57 s (104 atoms, 1 k-point, spin-polarised) on 4 vCPUs (Intel Xeon), summing to 2.8 min.", "Our DFT code, HSE06 single point with band energies (13 atoms, 108 k-points, bands at 3 k-points): 63 s on 16 vCPUs (AMD EPYC).", "Our DFT code, r²SCAN single point with band energies (13 atoms, 144 k-points, bands at 4 k-points): 9 s on 4 vCPUs (AMD EPYC).", "Our DFT code, r²SCAN DFPT Γ-point phonons, permittivity and Born charges with their ground state (13 atoms, 108 k-points, further k-points of its own for the field's response): 40 s on 4 vCPUs (Intel Xeon 6975P-C).", "pydefect, finite-size charge corrections, 12 runs: 2 to 3 s each on 4 vCPUs (AMD EPYC), summing to 34 s.", "Its runs, timed or not, include those on the perfect crystal, and any on an element, but not those behind its hull of competing phases."]}}